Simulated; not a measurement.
{"material": "Al₀.₅Ga₀.₅N/GaN on GaN(0001)", "family": "junctions of wurtzite nitrides and oxides", "design": {"substrate": "GaN", "face": "0001", "first": "Al0.5Ga0.5N", "second": "GaN"}, "junction": "Al₀.₅Ga₀.₅N/GaN on GaN(0001)", "substrate": "GaN", "face": "0001", "method": "VASP. Each layer is strained to the substrate's lattice and relaxed in r²SCAN+rVV10. Its band edges are HSE06's, plus the shift that spin–orbit coupling gives the valence edge in r²SCAN. A superlattice of the two, relaxed in r²SCAN, lines them up. An alloy's conduction edge is the centre of its lowest unfolded valley.", "check_against_measurements": {"summary": "Against ten measured wurtzite junctions, all with GaN or ZnO as one side, changes in the barrier for holes were worse than predicting none. That comes from ScAlN on GaN, which missed a second-hand value (Jin et al., 2020, as quoted by Lonergan et al., 2026) by 0.79 eV. Our DFT code gives the same barrier within 0.01, and the cause is unchecked. Scandium was left out of these rules after that was seen. The other nine missed by 0.07 on average, where their measured barriers average only 0.11 and none is over 0.25, so they miss the bar too. Of four barriers for electrons, two came out at about half the measured value, and one at over twice it. Larger barriers are unchecked, and the gaps weren't scored.", "properties": {"barrier for electrons": {"bar": "missed, with only four measured junctions against the six needed, which were 0.18 eV off on barriers that average 0.33", "least_change_taken_as_resolved": "0.35 eV"}, "barrier for holes": {"bar": "missed, with an error in a change of 0.25 eV, or 0.09 without one junction with scandium, where predicting no change has 0.17 and the bar is half of that", "least_change_taken_as_resolved": "0.35 eV"}}, "failed": {"barrier for holes, counting one junction with scandium, which was then left out of the family": "an error in a change of 0.25 eV, against a bar of 0.09 and 0.17 for predicting no change"}}, "limits": "The atoms are at rest and the interfaces abrupt. Each layer is taken as coherent and uniform, whether or not it could be grown so. This method's gaps are mostly too small, by up to about 0.3 eV in cubic III–V compounds, 0.5 in cubic II–VI ones and 0.9 in ZnO, so it can close a narrow gap that is really open. On this polar face the layers' polarisation gives them fields. The barriers are the steps at the interfaces, without those. An alloy's small cell can split its top valence bands without any strain, which lifts its valence edge. The small cell also mixes the valleys, so the conduction edge can lie 0.3 eV above the cell's lowest level, and is then uncertain by about 0.1. The line-up is the mean over two cuts of the alloy's cell, of which the first is shown.", "definition": "A barrier is the step in energy that a carrier meets in passing from the first layer into the second, as the mean of the superlattice's two interfaces. For electrons it is the second layer's conduction edge less the first's, and for holes the first layer's valence edge less the second's.", "barriers_eV": {"HSE06": {"electrons": -0.567, "holes": -0.328}, "HSE06 with spin–orbit coupling": {"electrons": -0.567, "holes": -0.331}}, "alignment_as_calculated": "of type I, with both carriers in the second layer, though its smaller barrier is near enough to zero for the method's error to change the type", "fields_along_0001_in_the_superlattices_layers_MV_per_cm": [2.2, -2.4], "first_layer": {"material": "Al0.5Ga0.5N", "cell": "one special quasirandom structure of 32 atoms", "unstrained_a_by_Vegards_law_A": 3.142, "mean_strain_in_plane_percent": 1.27, "strain_along_growth_axis_percent": -0.5, "mean_tensile_stress_in_plane_GPa": 6.0, "mean_bond_lengths_A": {"Al–N": 1.906, "Ga–N": 1.957}, "band_gap_eV": {"HSE06": 4.12, "HSE06 with spin–orbit coupling": 4.121}, "HSE06_valleys_above_conduction_edge_eV": {"Γ": [0.0], "U": [1.61, 1.62, 1.62], "K": [2.23], "M": [2.25, 2.27, 2.3]}, "r2SCAN_splitting_of_top_two_valence_bands_by_strain_and_the_cells_low_symmetry_eV": 0.084, "structure_before_relaxing": {"cell_A": [[6.364, 0.0, 0.0], [-3.182, 5.511, 0.0], [0.0, 0.0, 10.075]], "symbols": ["Al", "N", "Al", "N", "Ga", "N", "Ga", "N", "Al", "N", "Al", "N", "Ga", "N", "Ga", "N", "Al", "N", "Ga", "N", "Al", "N", "Ga", "N", "Ga", "N", "Al", "N", "Ga", "N", "Al", "N"], "positions_A": [[0.0, 1.837, 1.259], [0.0, 1.837, 3.149], [1.591, 0.919, 3.778], [1.591, 0.919, 0.63], [0.0, 1.837, 6.297], [0.0, 1.837, 8.186], [1.591, 0.919, 8.816], [1.591, 0.919, 5.667], [-1.591, 4.593, 1.259], [-1.591, 4.593, 3.149], [0.0, 3.674, 3.778], [0.0, 3.674, 0.63], [-1.591, 4.593, 6.297], [-1.591, 4.593, 8.186], [0.0, 3.674, 8.816], [0.0, 3.674, 5.667], [3.182, 1.837, 1.259], [3.182, 1.837, 3.149], [4.773, 0.919, 3.778], [4.773, 0.919, 0.63], [3.182, 1.837, 6.297], [3.182, 1.837, 8.186], [4.773, 0.919, 8.816], [4.773, 0.919, 5.667], [1.591, 4.593, 1.259], [1.591, 4.593, 3.149], [3.182, 3.674, 3.778], [3.182, 3.674, 0.63], [1.591, 4.593, 6.297], [1.591, 4.593, 8.186], [3.182, 3.674, 8.816], [3.182, 3.674, 5.667]]}, "structure_after_relaxing": {"cell_A": [[6.364, 0.0, 0.0], [-3.182, 5.511, 0.0], [0.0, 0.0, 10.101]], "symbols": ["Al", "N", "Al", "N", "Ga", "N", "Ga", "N", "Al", "N", "Al", "N", "Ga", "N", "Ga", "N", "Al", "N", "Ga", "N", "Al", "N", "Ga", "N", "Ga", "N", "Al", "N", "Ga", "N", "Al", "N"], "positions_A": [[0.003, 1.836, 1.266], [0.034, 1.854, 3.161], [1.595, 0.919, 3.743], [1.593, 0.917, 0.713], [0.009, 1.838, 6.275], [0.005, 1.837, 8.224], [1.597, 0.92, 8.846], [1.63, 0.937, 5.647], [-1.597, 4.591, 1.264], [-1.597, 4.592, 3.171], [-0.006, 3.673, 3.743], [-0.037, 3.654, 0.701], [-1.593, 4.594, 6.276], [-1.627, 4.577, 8.237], [-0.005, 3.676, 8.846], [-0.002, 3.676, 5.636], [3.18, 1.844, 1.257], [3.146, 1.862, 3.148], [4.768, 0.926, 3.761], [4.771, 0.96, 0.695], [3.174, 1.842, 6.285], [3.175, 1.879, 8.19], [4.765, 0.925, 8.831], [4.736, 0.938, 5.715], [1.6, 4.587, 1.256], [1.596, 4.553, 3.208], [3.188, 3.669, 3.759], [3.223, 3.651, 0.635], [1.595, 4.584, 6.285], [1.625, 4.571, 8.251], [3.185, 3.668, 8.833], [3.185, 3.631, 5.653]]}}, "second_layer": {"material": "GaN", "cell": "four atoms", "unstrained_a_by_Vegards_law_A": 3.182, "mean_strain_in_plane_percent": 0.0, "strain_along_growth_axis_percent": -0.0, "mean_tensile_stress_in_plane_GPa": 0.0, "mean_bond_lengths_A": {"Ga–N": 1.947}, "band_gap_eV": {"HSE06": 3.224, "HSE06 with spin–orbit coupling": 3.223}, "HSE06_valleys_above_conduction_edge_eV": {"Γ": [-0.0], "U": [2.18, 2.18, 2.18], "K": [3.11], "M": [3.15, 3.15, 3.15]}, "r2SCAN_splitting_of_top_two_valence_bands_eV": 0.004, "structure_before_relaxing": {"cell_A": [[3.182, 0.0, 0.0], [-1.591, 2.756, 0.0], [0.0, 0.0, 5.181]], "symbols": ["Ga", "N", "Ga", "N"], "positions_A": [[0.0, 1.837, 1.295], [0.0, 1.837, 3.238], [1.591, 0.919, 3.886], [1.591, 0.919, 0.648]]}, "structure_after_relaxing": {"cell_A": [[3.182, 0.0, 0.0], [-1.591, 2.756, 0.0], [0.0, 0.0, 5.181]], "symbols": ["Ga", "N", "Ga", "N"], "positions_A": [[0.0, 1.837, 1.291], [0.0, 1.837, 3.243], [1.591, 0.919, 3.881], [1.591, 0.919, 0.652]]}}, "superlattice_before_relaxing": {"cell_A": [[6.364, 0.0, 0.0], [-3.182, 5.511, 0.0], [0.0, 0.0, 30.694]], "symbols": ["Al", "N", "Al", "N", "Ga", "N", "Ga", "N", "Al", "N", "Al", "N", "Ga", "N", "Ga", "N", "Al", "N", "Ga", "N", "Al", "N", "Ga", "N", "Ga", "N", "Al", "N", "Ga", "N", "Al", "N", "Al", "N", "Al", "N", "Al", "N", "Al", "N", "Al", "N", "Ga", "N", "Ga", "N", "Al", "N", "Ga", "N", "Ga", "N", "Ga", "N", "Ga", "N", "Ga", "N", "Ga", "N", "Ga", "N", "Ga", "N", "Ga", "N", "Ga", "N", "Ga", "N", "Ga", "N", "Ga", "N", "Ga", "N", "Ga", "N", "Ga", "N", "Ga", "N", "Ga", "N", "Ga", "N", "Ga", "N", "Ga", "N", "Ga", "N", "Ga", "N", "Ga", "N"], "positions_A": [[0.003, 1.836, 1.266], [0.034, 1.854, 3.161], [1.595, 0.919, 3.743], [1.593, 0.917, 0.713], [0.009, 1.838, 6.275], [0.005, 1.837, 8.224], [1.597, 0.92, 8.846], [1.63, 0.937, 5.647], [-1.597, 4.591, 1.264], [-1.597, 4.592, 3.171], [-0.006, 3.673, 3.743], [-0.037, 3.654, 0.701], [-1.593, 4.594, 6.276], [-1.627, 4.577, 8.237], [-0.005, 3.676, 8.846], [-0.002, 3.676, 5.636], [3.18, 1.844, 1.257], [3.146, 1.862, 3.148], [4.768, 0.926, 3.761], [4.771, 0.96, 0.695], [3.174, 1.842, 6.285], [3.175, 1.879, 8.19], [4.765, 0.925, 8.831], [4.736, 0.938, 5.715], [1.6, 4.587, 1.256], [1.596, 4.553, 3.208], [3.188, 3.669, 3.759], [3.223, 3.651, 0.635], [1.595, 4.584, 6.285], [1.625, 4.571, 8.251], [3.185, 3.668, 8.833], [3.185, 3.631, 5.653], [0.003, 1.836, 11.366], [0.034, 1.854, 13.262], [1.595, 0.919, 13.844], [1.593, 0.917, 10.814], [-1.597, 4.591, 11.365], [-1.597, 4.592, 13.272], [-0.006, 3.673, 13.844], [-0.037, 3.654, 10.802], [3.18, 1.844, 11.358], [3.146, 1.862, 13.249], [4.768, 0.926, 13.862], [4.771, 0.96, 10.796], [1.6, 4.587, 11.357], [1.596, 4.553, 13.309], [3.188, 3.669, 13.86], [3.223, 3.651, 10.735], [0.0, 1.837, 16.442], [-0.0, 1.837, 18.394], [1.591, 0.919, 19.032], [1.591, 0.919, 15.803], [0.0, 1.837, 21.623], [-0.0, 1.837, 23.575], [1.591, 0.919, 24.213], [1.591, 0.919, 20.984], [0.0, 1.837, 26.804], [-0.0, 1.837, 28.756], [1.591, 0.919, 29.394], [1.591, 0.919, 26.165], [-1.591, 4.593, 16.442], [-1.591, 4.593, 18.394], [-0.0, 3.674, 19.032], [0.0, 3.674, 15.803], [-1.591, 4.593, 21.623], [-1.591, 4.593, 23.575], [-0.0, 3.674, 24.213], [0.0, 3.674, 20.984], [-1.591, 4.593, 26.804], [-1.591, 4.593, 28.756], [-0.0, 3.674, 29.394], [0.0, 3.674, 26.165], [3.182, 1.837, 16.442], [3.182, 1.837, 18.394], [4.773, 0.919, 19.032], [4.773, 0.919, 15.803], [3.182, 1.837, 21.623], [3.182, 1.837, 23.575], [4.773, 0.919, 24.213], [4.773, 0.919, 20.984], [3.182, 1.837, 26.804], [3.182, 1.837, 28.756], [4.773, 0.919, 29.394], [4.773, 0.919, 26.165], [1.591, 4.593, 16.442], [1.591, 4.593, 18.394], [3.182, 3.674, 19.032], [3.182, 3.674, 15.803], [1.591, 4.593, 21.623], [1.591, 4.593, 23.575], [3.182, 3.674, 24.213], [3.182, 3.674, 20.984], [1.591, 4.593, 26.804], [1.591, 4.593, 28.756], [3.182, 3.674, 29.394], [3.182, 3.674, 26.165]]}, "superlattice_after_relaxing": {"cell_A": [[6.364, 0.0, 0.0], [-3.182, 5.511, 0.0], [0.0, 0.0, 30.694]], "symbols": ["Al", "N", "Al", "N", "Ga", "N", "Ga", "N", "Al", "N", "Al", "N", "Ga", "N", "Ga", "N", "Al", "N", "Ga", "N", "Al", "N", "Ga", "N", "Ga", "N", "Al", "N", "Ga", "N", "Al", "N", "Al", "N", "Al", "N", "Al", "N", "Al", "N", "Al", "N", "Ga", "N", "Ga", "N", "Al", "N", "Ga", "N", "Ga", "N", "Ga", "N", "Ga", "N", "Ga", "N", "Ga", "N", "Ga", "N", "Ga", "N", "Ga", "N", "Ga", "N", "Ga", "N", "Ga", "N", "Ga", "N", "Ga", "N", "Ga", "N", "Ga", "N", "Ga", "N", "Ga", "N", "Ga", "N", "Ga", "N", "Ga", "N", "Ga", "N", "Ga", "N", "Ga", "N"], "positions_A": [[0.004, 1.837, 1.254], [0.035, 1.856, 3.15], [1.595, 0.92, 3.743], [1.59, 0.916, 0.686], [0.01, 1.838, 6.28], [0.005, 1.837, 8.227], [1.598, 0.92, 8.855], [1.63, 0.938, 5.644], [-1.592, 4.595, 1.26], [-1.593, 4.594, 3.164], [-0.006, 3.673, 3.746], [-0.038, 3.654, 0.671], [-1.595, 4.594, 6.278], [-1.628, 4.577, 8.238], [-0.005, 3.676, 8.853], [-0.002, 3.676, 5.635], [3.178, 1.838, 1.248], [3.146, 1.859, 3.138], [4.768, 0.927, 3.763], [4.773, 0.96, 0.675], [3.174, 1.843, 6.287], [3.175, 1.88, 8.191], [4.765, 0.926, 8.841], [4.736, 0.939, 5.714], [1.592, 4.591, 1.256], [1.593, 4.555, 3.204], [3.188, 3.668, 3.752], [3.22, 3.655, 0.666], [1.596, 4.583, 6.289], [1.626, 4.571, 8.254], [3.186, 3.668, 8.843], [3.185, 3.631, 5.646], [0.003, 1.837, 11.38], [0.035, 1.858, 13.272], [1.591, 0.918, 13.861], [1.594, 0.917, 10.823], [-1.597, 4.59, 11.38], [-1.595, 4.591, 13.285], [-0.007, 3.672, 13.87], [-0.038, 3.655, 10.807], [3.18, 1.844, 11.376], [3.146, 1.862, 13.269], [4.772, 0.926, 13.881], [4.771, 0.961, 10.805], [1.599, 4.587, 11.374], [1.594, 4.551, 13.323], [3.188, 3.672, 13.88], [3.222, 3.65, 10.745], [0.008, 1.84, 16.427], [0.003, 1.838, 18.386], [1.591, 0.917, 19.022], [1.591, 0.918, 15.76], [-0.001, 1.837, 21.615], [-0.001, 1.837, 23.576], [1.591, 0.919, 24.21], [1.591, 0.918, 20.982], [0.001, 1.836, 26.805], [0.002, 1.836, 28.765], [1.591, 0.917, 29.408], [1.591, 0.919, 26.169], [-1.59, 4.594, 16.418], [-1.591, 4.593, 18.38], [-0.001, 3.675, 19.019], [-0.003, 3.673, 15.766], [-1.591, 4.592, 21.617], [-1.591, 4.592, 23.578], [0.001, 3.674, 24.213], [-0.0, 3.674, 20.98], [-1.591, 4.594, 26.803], [-1.59, 4.595, 28.761], [-0.004, 3.673, 29.403], [0.001, 3.674, 26.173], [3.173, 1.839, 16.43], [3.179, 1.838, 18.387], [4.773, 0.918, 19.013], [4.772, 0.921, 15.826], [3.183, 1.837, 21.615], [3.183, 1.837, 23.576], [4.773, 0.918, 24.213], [4.773, 0.918, 20.976], [3.181, 1.836, 26.806], [3.18, 1.835, 28.765], [4.773, 0.922, 29.405], [4.773, 0.918, 26.174], [1.59, 4.584, 16.423], [1.591, 4.589, 18.383], [3.183, 3.675, 19.019], [3.185, 3.672, 15.771], [1.591, 4.593, 21.615], [1.591, 4.593, 23.576], [3.182, 3.674, 24.213], [3.183, 3.674, 20.98], [1.591, 4.593, 26.811], [1.59, 4.593, 28.775], [3.187, 3.673, 29.402], [3.181, 3.674, 26.174]]}, "run_times": ["r²SCAN+rVV10 relaxation of a strained layer in VASP, 2 runs (4 to 32 atoms): 84 to 1,066 s each on 16 vCPUs (Intel Xeon).", "r²SCAN and HSE06 levels of a strained layer in VASP, 2 runs (4 to 32 atoms): 319 to 1,725 s each on 16 vCPUs (AMD EPYC, Intel Xeon).", "r²SCAN levels of a strained layer, without and with spin–orbit coupling, in VASP, 2 runs (4 to 32 atoms): 88 to 636 s each on 16 vCPUs (AMD EPYC, Intel Xeon).", "r²SCAN relaxation of the superlattice in VASP, 2 runs (96 atoms): 1,156 to 1,260 s each on 60 vCPUs (AMD EPYC, Intel Xeon)."]}